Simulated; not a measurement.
{"formula": "Ba2PdPt3In4", "space_group": "P-4m2", "property": "relaxed structure and formation energy", "method": {"name": "r²SCAN", "program": "our DFT code", "known_error": "On alloys and other crystals with few anions or none in our tests, it missed measured formation enthalpies by 0.05 eV per atom and volumes by 1.5% on average. Its competing phases and elements may have used any of our builds. Put on one zero, their energies agreed within 0.13 meV per atom in nine of ten, but about one magnetic run in fifty ended in another state."}, "notes": ["A learned potential took the relaxation's first steps, and DFT finished it. No distortion of lower symmetry was looked for, except any that an order of spins or orbitals brings, so the crystal may be unstable against one.", "The values with spin–orbit coupling rest on a further run, with no atom moved. All the others leave it out. In our tests on six compounds, our DFT code and VASP differed by 0.01 eV per atom on average in the coupling's effect on the formation energy.", "The hull is built from a list of measured and predicted phases of these elements, in the same method. Most of those were relaxed by a learned potential and then loosely by DFT, which in a few left the potential's cell as it was.", "In our tests the cohesive energies of 22 transition metals missed by 0.4 eV per atom on average, and a compound carries its elements' errors in proportion.", "The states at the Fermi level are averaged over about 0.1 eV.", "A label such as Pt1 counts that element's sites, in the structure's order.", "The formation energy is relative to bcc Ba, fcc Pd (ferromagnetic in r²SCAN, unlike the real metal; the moments lower that metal by about 10 meV per Pd atom), fcc Pt and tetragonal In.", "Our list of phases has no other structure of this formula, so none was compared."], "values": {"formation_energy_eV_per_atom": -0.783, "energy_above_hull_meV_per_atom": 0, "cohesive_energy_eV_per_atom": 4.26, "band_gap_eV": 0.0, "states_at_fermi_level_per_eV_per_atom": 0.56, "unenhanced_sommerfeld_coefficient_mJ_per_K2_per_mol_of_atoms": 1.33, "density_g_per_cm3": 9.64, "volume_Å3_per_atom": 24.56, "magnetic_order": "none", "formation_energy_with_spin_orbit_eV_per_atom": -0.758, "band_gap_with_spin_orbit_eV": 0.0, "states_at_fermi_level_with_spin_orbit_per_eV_per_atom": 0.56, "dimensions_of_bonding": 3, "is_polar": false, "nearest_neighbours_Å": {"Pd–In": 2.71, "Pt–In": 2.71, "Ba–Pd": 3.49}, "neighbours": {"Ba": "2 Pd at 3.49 Å, 6 Pt (2 at 3.49 and 4 at 3.69 Å) and 9 In (4 at 3.63, 4 at 3.68 and 1 at 3.78 Å)", "Pd": "4 In at 2.71 Å, 4 Pt at 3.40 Å and 4 Ba at 3.49 Å", "Pt1": "4 In at 2.71 Å, 4 Pd at 3.40 Å and 4 Ba at 3.49 Å", "Pt2": "5 In (1 at 2.71 and 4 at 2.76 Å) and 4 Ba at 3.69 Å", "In1 and In2": "4 Pt at 2.76 Å, 4 In at 3.40 Å and 4 Ba at 3.68 Å", "In3": "2 Pd at 2.71 Å, 3 Pt at 2.71 Å and 5 Ba (4 at 3.63 and 1 at 3.78 Å)"}, "lowest_mixture_of_other_formulas": [{"formula": "Ba4Pt9In13", "space_group": "P-6m2", "share_of_atoms": 0.515, "formation_energy_eV_per_atom": -0.765, "structure_is_by_analogy": true}, {"formula": "Ba3Pt4In4", "space_group": "Immm", "share_of_atoms": 0.208, "formation_energy_eV_per_atom": -0.833, "structure_is_from": "OQMD"}, {"formula": "BaPd3In2", "space_group": "P6mm", "share_of_atoms": 0.2, "formation_energy_eV_per_atom": -0.707, "structure_is_from": "our own calculations"}, {"formula": "Ba2Pt3", "space_group": "Cmce", "share_of_atoms": 0.077, "formation_energy_eV_per_atom": -0.903, "structure_is_from": "OQMD"}], "energy_above_that_mixture_meV_per_atom": -5}, "structure": {"cell": {"a": 4.808, "c": 10.624}, "sites": [["Ba", "2g", 0, 0.5, 0.2381], ["Pd", "1a", 0, 0, 0], ["Pt", "1b", 0.5, 0.5, 0], ["Pt", "2g", 0, 0.5, 0.6268], ["In", "1c", 0.5, 0.5, 0.5], ["In", "1d", 0, 0, 0.5], ["In", "2g", 0, 0.5, 0.8822]], "relaxed_in": "r²SCAN", "before_relaxation": {"source": "a calculated one from the Alexandria database", "space_group": "P-4m2", "cell": {"a": 4.832, "c": 10.775}, "sites": [["Ba", "2g", 0, 0.5, 0.2379], ["Pd", "1a", 0, 0, 0], ["Pt", "1b", 0.5, 0.5, 0], ["Pt", "2g", 0, 0.5, 0.6277], ["In", "1c", 0.5, 0.5, 0.5], ["In", "1d", 0, 0, 0.5], ["In", "2g", 0, 0.5, 0.8812]]}}, "notes_on_the_results": {"notes": ["The relaxed crystal is itself among the listed phases, one from Alexandria.", "No lower state came from starting with parallel or opposed spins."]}, "run_times": {"relaxation_and_ground_state": ["The learned potential PET-MAD, first guess at the structure, which DFT may not use (10 atoms): 12 s on 4 vCPUs (AMD EPYC).", "Our DFT code, r²SCAN single point, 10 runs: from 16 s (10 atoms, 128 k-points, light settings) to 62 s (20 atoms, 64 k-points, spin-polarised, light settings) on 4 vCPUs (AMD EPYC), summing to 5.4 min.", "Our DFT code, r²SCAN single point (20 atoms, 64 k-points, spin-polarised, light settings): 26 s on 16 vCPUs (AMD EPYC).", "Our DFT code, r²SCAN relaxation (10 atoms, 192 k-points, 6 steps): 18 s on 16 vCPUs (AMD EPYC).", "Our DFT code, r²SCAN single point with band energies (10 atoms, 192 k-points, bands at 93 k-points): 21 s on 16 vCPUs (AMD EPYC).", "Our DFT code, r²SCAN single point with density of states (10 atoms, 72 k-points, 576-point k-mesh for the density of states): 35 s on 4 vCPUs (AMD EPYC).", "Our DFT code, r²SCAN+SOC single point with density of states (10 atoms, 72 k-points, 576-point k-mesh for the density of states): 37 s on 16 vCPUs (AMD EPYC).", "Together these used 52 vCPU-minutes."]}}